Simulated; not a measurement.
{"formula": "CoRh3", "space_group": "Imm2", "property": "electric field gradients and quadrupole couplings", "method": {"name": "r²SCAN", "program": "dft", "known_error": "In our tests on 74 crystals, none a known magnet or with a U, 83 quadrupole couplings lay typically 10% from the measured ones, but small ones can be far off, and in four salts with nearly degenerate d orbitals Fe's Mössbauer splittings were mostly 1.6 to 3 times too large."}, "notes": ["The gradients are for atoms at rest. Vzz is the tensor's principal value of largest size. A coupling is the size of eQVzz/h, for the isotope's tabulated quadrupole moment Q (Stone, IAEA, INDC(NDS)-0833, 2021). A site's number counts its element's sites in the structure's order.", "The gradients are those of the magnetic state, whose order, uneven filling of the orbitals or slight distortion can give a site a gradient or an asymmetry that the structure's symmetry forbids. Where it makes a site's atoms differ, the largest is given. An NQR line leaves out the hyperfine field of that order, which would split it.", "The remaining notes are on the crystal's structure and ground state.", "r²SCAN puts the magnetic metals Cr, Fe and Co too low in energy beside many of their compounds, so one that has been made can seem unstable, most of all where that element is among its competing phases.", "r²SCAN can give a metal moments that are too large, or that the real one lacks, and can choose the wrong order."], "caution": "Some of these results are doubtful; see the notes after them.", "values": {"sites": {"Co": {"Vzz_1e21_V_per_m2": -0.99, "asymmetry": 0.56, "Vzz_axis": "along b", "isotope": "59Co", "quadrupole_coupling_size_MHz": 10.1, "highest_NQR_line_MHz": 2.08}, "Rh1": {"Vzz_1e21_V_per_m2": -3.13, "asymmetry": 0.6}, "Rh2": {"Vzz_1e21_V_per_m2": -2.26, "asymmetry": 0.33}}}, "structure": {"cell": {"a": 2.676, "b": 8.515, "c": 4.646}, "sites": [["Co", "2a", 0, 0, 0], ["Rh", "2b", 0, 0.5, 0.0044], ["Rh", "4d", 0, 0.2526, 0.6728]], "relaxed_in": "r²SCAN", "starting_structure": "a calculated one from the Alexandria database"}, "ground_state": {"method": "r²SCAN", "program": "dft", "energy_above_hull_meV_per_atom": 28, "magnetic_order": "ferromagnetic"}, "notes_on_the_results": {"notes": ["By Löwdin's projections, Co's d orbitals hold 7.59 electrons, and dxy + dx²−y² − (dxz + dyz)/2 − dz² is +0.02, with z along the axis of Vzz. These counts move charge from anions to cations, so they compare only between sites with like neighbours, and to about 0.03 electron. A positive imbalance makes Vzz more positive, but uneven p orbitals, which aren't counted, often outweigh it.", "At Rh1 and Rh2, a coarser mesh of k-points may change the gradient by up to a quarter, or by 0.04 × 10²¹ V/m² where it is small.", "The remaining notes are on the crystal's structure and ground state.", "Another structure of this formula, one built by analogy with a form of FeRh₃, in space group P6_3/mmc, lies 12 meV per atom below the crystal."]}, "run_times": {"this_property": ["r²SCAN single point with electric field gradients, 2 runs (4 atoms, spin-polarised): 2.0 min (7,776 k-points) and 5.2 min (21,952 k-points) on 16 vCPUs (Intel Xeon).", "r²SCAN single point (4 atoms, 4,096 k-points, spin-polarised): 2.0 min on 16 vCPUs (Intel Xeon).", "Together these used 2.5 vCPU-hours."]}}